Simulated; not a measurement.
{"formula": "ScHfAu6", "space_group": "C2/m", "property": "Mössbauer parameters", "of": {"nucleus": "197Au"}, "method": {"name": "r²SCAN", "program": "dft", "known_error": "Those of linear gold(I) were 11 to 38% too small, and those of square-planar gold(III) up to 1.9 mm/s off, most of all where the measured one is near zero."}, "notes": ["Spin–orbit coupling is left out, which can move the gradients at and beside Hf and Au. In our tests it moved some heavy elements' by next to nothing, and Bi's in Bi₂Se₃ by over half.", "The line was fitted to shifts from −1.47 to +2.45 mm/s, so one outside that range may be further off."], "caution": "Some of these results are doubtful; see the notes after them.", "values": {"sites": {"Au1": {"isomer_shift_mm_per_s": null, "quadrupole_splitting_mm_per_s": -0.9, "Vzz_1e21_V_per_m2": -8.49, "asymmetry": 0.15, "Vzz_axis": "at 44° to its shortest bond (to Hf)"}, "Au2": {"isomer_shift_mm_per_s": null, "quadrupole_splitting_mm_per_s": -0.76, "Vzz_1e21_V_per_m2": -7.17, "asymmetry": 0.16, "Vzz_axis": "at 46° to its shortest bond (to Hf)"}, "Au3": {"isomer_shift_mm_per_s": null, "quadrupole_splitting_mm_per_s": -0.1, "Vzz_1e21_V_per_m2": -0.96, "asymmetry": 0.14, "Vzz_axis": "at 37° to its shortest bond (to Au)"}}}, "structure": {"cell": {"a": 8.981, "b": 4.271, "c": 8.537, "beta": 118.35}, "sites": [["Sc", "2a", 0, 0, 0], ["Hf", "2c", 0, 0, 0.5], ["Au", "4i", 0.249, 0, 0.3758], ["Au", "4i", 0.2512, 0, 0.8738], ["Au", "4i", 0.4974, 0, 0.251]], "relaxed_in": "r²SCAN", "starting_structure": "a calculated one from the Alexandria database"}, "ground_state": {"method": "r²SCAN", "program": "dft", "energy_above_hull_meV_per_atom": 58, "magnetic_order": "none"}, "notes_on_the_results": {"notes": ["The parameters are for atoms at rest. Velocities are for the γ ray of 77.3 keV. The splitting has the sign of eQVzz, for the ground level's tabulated quadrupole moment Q of +547 mb (Stone, IAEA, INDC(NDS)-0833, 2021). A site's number counts its element's sites in the structure's order.", "At Au1 the isomer shift comes out as +3.30 mm/s.", "At Au2 the isomer shift comes out as +3.18 mm/s.", "At Au3 the isomer shift comes out as +1.68 mm/s.", "At Au3, a coarser mesh of k-points changes the quadrupole splitting by 0.02 mm/s.", "By Löwdin's projections in the DFT code, Au1's d orbitals hold 9.61 electrons, and dxy + dx²−y² − (dxz + dyz)/2 − dz² is +0.03, with z along the axis of Vzz; Au2's d orbitals hold 9.65 electrons, and dxy + dx²−y² − (dxz + dyz)/2 − dz² is +0.02, with z along the axis of Vzz; Au3's d orbitals hold 9.67 electrons, and dxy + dx²−y² − (dxz + dyz)/2 − dz² is −0.03, with z along the axis of Vzz. These counts move charge from anions to cations, so they compare only between sites with like neighbours, and to about 0.03 electron. A positive imbalance makes Vzz more positive, but uneven p orbitals, which aren't counted, often outweigh it.", "The isomer shift is against a source in Pt, from the density at the nucleus by a straight line that is fitted to the measured shifts of 12 sites. It misses those by nearly a fifth of their range, so the shift isn't given as a value.", "The remaining notes are on the crystal's structure and ground state.", "Another structure of this formula, one from OQMD in space group Pmm2, lies 54 meV per atom below the crystal."]}, "run_times": {"this_property": ["r²SCAN single point with electric field gradients (8 atoms, 3,200 k-points): 2.1 min on 16 vCPUs (Intel Xeon).", "r²SCAN single point with electric field gradients on a coarser k-mesh as a check (8 atoms, 1,344 k-points): 1.7 min on 4 vCPUs (Intel Xeon).", "r²SCAN single point (8 atoms, 576 k-points): 21 s on 16 vCPUs (Intel Xeon).", "Together these used 46 vCPU-minutes."]}}